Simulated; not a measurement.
{"formula": "YFe(AsO4)2", "space_group": "I-4m2", "property": "electric field gradients and quadrupole couplings", "method": {"name": "r²SCAN+U (U = 2.5 eV on Fe)", "program": "dft", "known_error": "In our tests on 74 crystals, none a known magnet or with a U, 83 quadrupole couplings lay typically 10% from the measured ones, but small ones can be far off, and in four salts with nearly degenerate d orbitals Fe's Mössbauer splittings were mostly 1.6 to 3 times too large."}, "notes": ["The gradients are for atoms at rest. Vzz is the tensor's principal value of largest size. A coupling is the size of eQVzz/h, for the isotope's tabulated quadrupole moment Q (Stone, IAEA, INDC(NDS)-0833, 2021). A site's number counts its element's sites in the structure's order.", "The gradients are those of the magnetic state, whose order, uneven filling of the orbitals or slight distortion can give a site a gradient or an asymmetry that the structure's symmetry forbids. Where it makes a site's atoms differ, the largest is given. An NQR line leaves out the hyperfine field of that order, which would split it.", "The remaining notes are on the crystal's structure and ground state.", "In our tests on oxides, the gap in r²SCAN with a U missed measured ones by 0.5 eV on average, and was about as often too wide as too narrow.", "r²SCAN+U can choose the wrong magnetic order, or give one to a crystal that really has none."], "values": {"sites": {"Y": {"Vzz_1e21_V_per_m2": 4.06, "asymmetry": 0.0}, "Fe": {"Vzz_1e21_V_per_m2": -1.25, "asymmetry": 0.01}, "As1": {"Vzz_1e21_V_per_m2": -1.57, "asymmetry": 0.01, "Vzz_axis": "along c", "isotope": "75As", "quadrupole_coupling_size_MHz": 11.8, "highest_NQR_line_MHz": 5.9}, "As2": {"Vzz_1e21_V_per_m2": -5.88, "asymmetry": 0.0, "Vzz_axis": "along c", "isotope": "75As", "quadrupole_coupling_size_MHz": 44.3, "highest_NQR_line_MHz": 22.1}, "O1": {"Vzz_1e21_V_per_m2": 14.1, "asymmetry": 0.19, "isotope": "17O", "quadrupole_coupling_size_MHz": 8.73, "highest_NQR_line_MHz": 2.6}, "O2": {"Vzz_1e21_V_per_m2": 12.1, "asymmetry": 0.33, "isotope": "17O", "quadrupole_coupling_size_MHz": 7.51, "highest_NQR_line_MHz": 2.21}}}, "structure": {"cell": {"a": 6.857, "c": 6.149}, "sites": [["Y", "2a", 0, 0, 0], ["Fe", "2c", 0, 0.5, 0.25], ["As", "2b", 0, 0, 0.5], ["As", "2d", 0, 0.5, 0.75], ["O", "8i", 0.1902, 0, 0.6765], ["O", "8i", 0.3214, 0, 0.0631]], "relaxed_in": "r²SCAN+U (U = 2.5 eV on Fe)", "starting_structure": "a calculated one from the Alexandria database"}, "ground_state": {"method": "r²SCAN+U", "program": "dft", "energy_above_hull_meV_per_atom": 95, "magnetic_order": "antiferromagnetic"}, "notes_on_the_results": {"notes": ["By Löwdin's projections, As1's p orbital along the axis of Vzz holds 0.65 electrons, and the two across it 0.68 each on average; As2's p orbital along the axis of Vzz holds 0.66 electrons, and the two across it 0.67 each on average. These counts move charge from anions to cations, so they compare only between sites with like neighbours, and to about 0.03 electron. In our tests an imbalance of under 0.2 electron followed the gradient poorly."]}, "run_times": {"this_property": ["r²SCAN+U single point with electric field gradients (24 atoms, 128 k-points, spin-polarised): 39 s on 16 vCPUs (AMD EPYC).", "r²SCAN+U single point (24 atoms, 128 k-points, spin-polarised): 45 s on 16 vCPUs (AMD EPYC).", "Together these used 22 vCPU-minutes."]}}